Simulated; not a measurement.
{"formula": "Ca2SiO4", "space_group": "Pnma", "property": "surface energy and band edges", "of": {"face": "(0 1 0)", "terminations": ["half a plane of Ca, with O at 0.43 Å beneath it as cut", "half a plane of Ca, with O at 0.43 Å beneath it as cut"]}, "method": {"name": "r²SCAN on a slab, with HSE06 for the band edges that are marked so", "program": "dft", "known_error": "In our tests on ten faces, ionisation energies were on average 0.4 eV off in HSE06 and 0.8 in r²SCAN, and up to 1.1 and 1.7 too low (MgO), and seven faces' affinities 0.3 and 0.4 eV off on average, and up to 0.9 and 1.2; the surface energy is untested."}, "notes": ["The band edges are the crystal's own, and leave out the face's states in the gap, which either side may hold.", "The cut leaves half of one plane on each side, and a face that ends in a whole plane can have very different values.", "The cut breaks 19.3 Ca–O (2.26 to 2.46 Å) bonds per nm², for the two new faces together.", "The slab's two sides end in the same planes, but their atoms may lie differently, so its energy and stress are their means, and any pair of numbers has one for each.", "The slab is bare and stoichiometric. A learned potential (PET-OMat) chose its cut and starting positions, from which r²SCAN relaxed it, with its middle held. A reconstruction may have been missed.", "The remaining notes are on the crystal's structure and ground state.", "A crystal with this formula and space group has been made, but this one began from another, predicted structure, and needn't have the same arrangement of atoms.", "The gap in r²SCAN is typically 20 to 30% too narrow, by our tests."], "caution": "Some of these results are doubtful; see the notes after them.", "structure": {"cell": {"a": 9.698, "b": 7.015, "c": 5.345}, "sites": [["Ca", "4a", 0, 0, 0], ["Ca", "4c", 0.151, 0.25, 0.4904], ["Si", "4c", 0.3211, 0.25, 0.9917], ["O", "4c", 0.1527, 0.25, 0.9492], ["O", "4c", 0.3653, 0.25, 0.2892], ["O", "8d", 0.1181, 0.5609, 0.356]], "relaxed_in": "r²SCAN", "starting_structure": "a calculated one from the Materials Project", "slab": {"atoms": 168, "thickness_A": 21.0, "surface_cell": {"a": 9.7, "b": 10.69, "gamma": 90.0}}}, "values": {"mean_surface_energy_J_per_m2": 0.95, "ionisation_energy_eV": [5.24, 5.04], "electron_affinity_eV": [0.03, -0.17], "ionisation_energy_hse06_eV": [5.97, 5.77], "electron_affinity_hse06_eV": [-0.22, -0.42], "filled_surface_states_above_valence_top_eV": 0.12, "empty_surface_states_below_conduction_bottom_eV": 1.02, "mean_tensile_surface_stress_averaged_over_directions_N_per_m": 1.0, "outer_atoms_move_out_from_slab_middle_A": [{"Ca": -0.29}, {"Ca": -0.27}]}, "ground_state": {"method": "r²SCAN", "program": "dft", "energy_above_hull_meV_per_atom": 40, "magnetic_order": "none"}, "notes_on_the_results": {"notes": ["Relaxing moves O atoms by up to 1.3 Å, so the values are of a face that has rearranged, and may no longer end as it was cut.", "Relaxed in a learned potential, the crystal itself gains a little by distorting, which may have lowered this surface energy by up to 0.07 J/m².", "The lowest of the face's empty states lies only 0.84 eV under the lower of the two vacuum levels. If it's on that side, it may reach well outside the face.", "The remaining notes are on the crystal's structure and ground state.", "The crystal lies 40 meV per atom above another structure of this formula, a measured one (COD 9014595) in space group Pnma too but with its atoms arranged differently."]}, "run_times": {"this_property": ["The learned potential PET-OMat, first guess at the structure, which DFT may not use (28 atoms): 12 s on 4 vCPUs (AMD EPYC).", "The learned potential PET-OMat, screening and relaxations of candidate slabs, 3 runs (at most 128 atoms): from 5.5 min (1 face) to 26 min (14 faces) on 16 vCPUs, summing to 40 min.", "r²SCAN relaxation in a fixed cell, 6 runs (cell with vacuum): from 24 s (56 atoms, 6 k-points, 6 steps) to 2.1 min (168 atoms, 4 k-points, 5 steps) on 16 vCPUs, summing to 6.5 min.", "r²SCAN single point, 9 runs: from 16 s (56 atoms, 24 k-points) to 3.2 min (168 atoms, 6 k-points, cell with vacuum) on 16 vCPUs, summing to 9.9 min.", "r²SCAN single point, 2 runs: 17 s (28 atoms, 40 k-points) and 21 s (56 atoms, 18 k-points) on 4 vCPUs (AMD EPYC).", "r²SCAN single point with band energies, 3 runs (cell with vacuum): from 2.9 min (84 atoms, 8 k-points, bands at 18 k-points) to 4.3 min (168 atoms, 6 k-points, bands at 12 k-points) on 16 vCPUs, summing to 10 min.", "r²SCAN single point with band energies, 2 runs (28 atoms, bands at 1 k-point): 9 s (18 k-points) and 9 s (24 k-points) on 4 vCPUs (AMD EPYC).", "HSE06 single point, 2 runs: 12 s (28 atoms, 18 k-points) and 2.8 min (112 atoms, 4 k-points, cell with vacuum) on 16 vCPUs (AMD EPYC).", "Together these used 19 vCPU-hours.", "These runs were for 3 cuts of its faces together."]}}